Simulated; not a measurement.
{"formula": "LaAuO3", "space_group": "P2_1/m", "property": "phonon spectrum", "method": {"name": "harmonic phonons by finite displacements in r²SCAN", "program": "The DFT code for the forces and phonopy 4.13 for the dynamical matrices, with our own scripts for the force constants, their interpolation and the sums", "known_error": "In our tests of r²SCAN on insulators without moments, the highest optical frequency at Γ, without any longitudinal shift, was typically 1.3% from the measured one (91 crystals) and the entropy at 298 K 1.2% (62), with nine in ten within about 6 and 4%, but one soft polar mode was 30% too low. Those tests had phonopy's usual interpolation, and not this one, which hasn't been tested against measurement. It's least sure for the softest sound waves, which it can make too stiff or too soft, and so for the displacements, above all in layers, chains or molecules."}, "notes": ["The force constants are from frozen waves at 8 distinct wavevectors, on a superlattice that is at least 7 Å across. One further wave was calculated apart, and the interpolation doesn't use it.", "The LO–TO splitting is from Born charges and ε∞ found by perturbation theory with r²SCAN.", "The optical frequencies at Γ are without the shift of the longitudinal modes.", "On a superlattice under 10 Å across the displacements may be off by 5% or more, since it has few of the long waves on which they rest.", "The sums over the modes are given whether or not the crystal survives to each temperature, and leave out anharmonicity and thermal expansion.", "An instability between the calculated wavevectors could be missed, as could a weak one to a uniform strain.", "The Debye temperature is that of a Debye spectrum with the same mean frequency, and can lie far from the usual one, which rests on the sound waves.", "Wavevectors q are in the reciprocal axes of the conventional cell.", "The values leave out spin–orbit coupling.", "The remaining notes are on the crystal's structure and ground state.", "In our tests on compounds of Rh, Ir, Pd, Pt or Au with oxygen or a halogen, the gap in r²SCAN was typically 30 to 50% narrower than HSE06's, which may itself be too wide."], "caution": "The crystal's structure or ground state is in some doubt; see the notes after the results.", "structure": {"cell": {"a": 3.97, "b": 6.596, "c": 6.485, "beta": 111.81}, "sites": [["La", "2e", 0.2997, 0.25, 0.5899], ["Au", "2a", 0, 0, 0], ["O", "2e", 0.709, 0.25, -0.0037], ["O", "4f", 0.1437, 0.5271, 0.3287]], "relaxed_in": "r²SCAN", "starting_structure": "a calculated one from the Alexandria database"}, "values": {"has_imaginary_modes": false, "highest_frequency_cm-1": 666, "optical_frequencies_at_gamma_cm-1": [100, 102, 102, 113, 125, 132, 165, 192, 204, 237, 271, 289, 291, 296, 301, 336, 376, 389, 440, 480, 525, 530, 545, 572, 580, 611, 627], "highest_longitudinal_frequency_at_gamma_cm-1": 666, "frequencies_at_zone_boundary_cm-1": {"q = (1/2, 0, 1/2)": [51, 63, 95, 104, 117, 127, 127, 127, 150, 170, 174, 189, 245, 254, 295, 300, 330, 339, 376, 377, 408, 418, 445, 538, 562, 573, 575, 592, 603, 606], "q = (0, 1/2, 0)": [52, 52, 61, 61, 107, 107, 119, 119, 145, 145, 180, 180, 272, 272, 296, 296, 300, 300, 357, 357, 445, 445, 495, 495, 531, 531, 604, 604, 625, 625], "q = (0, 0, 1/2)": [56, 60, 64, 64, 94, 113, 114, 130, 130, 136, 190, 194, 221, 230, 289, 310, 311, 320, 339, 384, 406, 438, 472, 537, 570, 572, 583, 592, 630, 660], "q = (1/2, 0, 0)": [59, 65, 96, 97, 106, 118, 119, 134, 143, 172, 182, 183, 241, 245, 290, 303, 309, 344, 366, 378, 419, 420, 459, 540, 551, 574, 577, 577, 597, 622], "q = (0, 1/2, 1/2)": [60, 60, 73, 73, 99, 99, 118, 118, 148, 148, 160, 160, 236, 236, 298, 298, 322, 322, 365, 365, 430, 430, 481, 481, 577, 577, 612, 612, 630, 630], "q = (1/2, 1/2, 0)": [66, 66, 105, 105, 109, 109, 118, 118, 133, 133, 186, 186, 255, 255, 286, 286, 342, 342, 384, 384, 406, 406, 479, 479, 562, 562, 592, 592, 613, 613], "q = (1/2, 1/2, 1/2)": [68, 68, 93, 93, 114, 114, 129, 129, 139, 139, 186, 186, 274, 274, 291, 291, 352, 352, 362, 362, 400, 400, 479, 479, 580, 580, 590, 590, 605, 605]}, "dispersion_cm-1": {"(ζ, 0, 0)": {"ζ = 0": [0, 0, 0, 100, 102, 113, 118, 125, 132, 168, 195, 204, 237, 271, 289, 291, 296, 336, 359, 389, 399, 440, 483, 525, 543, 570, 572, 580, 611, 627], "ζ = 1/4*": [46, 47, 65, 105, 109, 114, 127, 131, 145, 164, 180, 189, 243, 260, 284, 303, 305, 341, 360, 379, 411, 440, 464, 539, 543, 565, 573, 579, 605, 629], "ζ = 1/2": [59, 65, 96, 97, 106, 118, 119, 134, 143, 172, 182, 183, 241, 245, 290, 303, 309, 344, 366, 378, 419, 420, 459, 540, 551, 574, 577, 577, 597, 622]}, "(0, ζ, 0)": {"ζ = 0": [0, 0, 0, 102, 102, 105, 123, 125, 132, 165, 192, 204, 237, 271, 291, 294, 296, 301, 376, 386, 389, 440, 480, 525, 530, 545, 580, 611, 627, 637], "ζ = 1/4*": [25, 29, 56, 89, 94, 103, 113, 128, 155, 157, 170, 200, 250, 279, 290, 293, 299, 301, 365, 368, 416, 458, 471, 523, 527, 537, 588, 615, 619, 634], "ζ = 1/2": [52, 52, 61, 61, 107, 107, 119, 119, 145, 145, 180, 180, 272, 272, 296, 296, 300, 300, 357, 357, 445, 445, 495, 495, 531, 531, 604, 604, 625, 625]}, "(0, 0, ζ)": {"ζ = 0": [0, 0, 0, 100, 102, 102, 113, 125, 132, 180, 204, 206, 237, 271, 289, 291, 296, 301, 336, 379, 389, 440, 480, 525, 541, 572, 580, 611, 627, 666], "ζ = 1/4*": [29, 30, 65, 87, 92, 105, 111, 122, 131, 172, 192, 200, 229, 250, 283, 301, 307, 317, 335, 382, 397, 439, 477, 539, 545, 572, 580, 605, 630, 661], "ζ = 1/2": [56, 60, 64, 64, 94, 113, 114, 130, 130, 136, 190, 194, 221, 230, 289, 310, 311, 320, 339, 384, 406, 438, 472, 537, 570, 572, 583, 592, 630, 660]}}, "density_of_states": {"bin_width_cm-1": 40, "percent_of_modes": [1, 8, 13, 10, 8, 1, 6, 9, 6, 6, 5, 4, 2, 4, 9, 8, 0]}, "mean_frequency_cm-1": 309, "mean_frequency_by_element_cm-1": {"La": 137, "Au": 150, "O": 419}, "debye_temperature_of_the_mean_frequency_K": 592, "widest_gap_cm-1": 16, "branch_groups": [{"branches": 12, "range_cm-1": [0, 205], "kinetic_energy_percent": {"La": 48, "Au": 44}}, {"branches": 18, "range_cm-1": [221, 666], "kinetic_energy_percent": {"O": 95}}], "zero_point_energy_meV_per_atom": 57.4, "vibrational_free_energy_meV_per_atom": {"50 K": 57, "100 K": 55, "200 K": 42, "298 K": 22, "600 K": -79, "1000 K": -268}, "vibrational_entropy_J_per_K_mol_atoms": {"50 K": 2.4, "100 K": 7.2, "200 K": 16.3, "298 K": 23.7, "600 K": 39.1, "1000 K": 51.4}, "isochoric_heat_capacity_J_per_K_mol_atoms": {"50 K": 4.6, "100 K": 9.7, "200 K": 16.6, "298 K": 20.1, "600 K": 23.5, "1000 K": 24.4}, "isochoric_specific_heat_at_298_K_J_per_g_K": 0.262, "mean_on_site_force_constant_N_per_m": {"La": 183, "Au": 458, "O": 185}, "rms_displacement_along_one_axis_at_298_K_Å": {"La": 0.075, "Au": 0.072, "O": 0.089}, "rms_displacement_along_one_axis_at_0_K_Å": {"La": 0.033, "Au": 0.029, "O": 0.056}, "rms_displacement_by_axis_at_298_K_Å": {"La": {"a": 0.071, "b": 0.072, "c": 0.081}, "Au": {"a": 0.079, "b": 0.069, "c": 0.068}, "O": {"a": 0.096, "b": 0.087, "c": 0.084}}}, "ground_state": {"method": "r²SCAN", "program": "dft", "energy_above_hull_meV_per_atom": 26, "magnetic_order": "none"}, "notes_on_the_results": {"notes": ["For the interpolation, each force constant, apart from the dipoles' part, which is summed by Ewald's method, is shared among its pair's periodic images, with weights that fall as the seventh power of their distance, and the shares are then adjusted to meet Born and Huang's conditions of rotational invariance and zero stress. That leaves the modes at the superlattice's own wavevectors as they were calculated.", "Calculated apart, the lowest mode is 21 cm⁻¹ at q = (1/8, 1/8, 0), where the interpolation gives 23.", "The zone's boundary is listed only where a wave doubles the cell. The softest mode there has 54% of its kinetic energy on Au, 36% on La and 10% on O.", "The dispersion's lines are in the reciprocal axes of the conventional cell, and run from Γ up to the wave that doubles the primitive cell. A point with * is interpolated, which is least sure for the lowest branches, and can make a real mode imaginary, or an imaginary one real. At ζ = 0 the longitudinal modes have their shift for that direction. On a superlattice under 10 Å across, a low mode with * can be off by half or more, as one was in our test of HfVGe.", "The remaining notes are on the crystal's structure and ground state.", "The crystal's relaxation moved far from the starting structure.", "The crystal lies 26 meV per atom above another structure of this formula, a measured one (COD 1510212) in space group Pbcm."]}, "run_times": {"this_property": ["r²SCAN single point, 22 runs (10 atoms, 160 k-points): 20 to 49 s each on 4 vCPUs (Intel Xeon), summing to 16 min.", "r²SCAN single point, 77 runs: from 10 s (20 atoms, 80 k-points) to 2.0 min (80 atoms, 20 k-points) on 16 vCPUs, summing to 43 min.", "r²SCAN DFPT permittivity and Born charges with their ground state (10 atoms, 108 k-points, further k-points of its own for the field's response): 14 s on 16 vCPUs (Intel Xeon).", "phonopy, phonon spectrum and thermal properties from given force constants (10 atoms): 4 s on 4 vCPUs (AMD EPYC).", "phonopy, phonon spectrum and thermal properties from given force constants (10 atoms): 18 s on 1 vCPU (Intel Xeon).", "phonopy, phonon density of states from given force constants (10 atoms): 7 s on 1 vCPU (Intel Xeon).", "phonopy, phonon dispersion from given force constants (10 atoms): 1 s on 1 vCPU (Intel Xeon).", "Together these used 13 vCPU-hours."]}}